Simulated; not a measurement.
{"material": "amorphous SiO₂/largely crystalline HfO₂ with an oxide layer of Ra, at 3.6×10¹⁴ cations/cm²", "family": "thinner and thicker dipole layers between amorphous silica and largely crystalline hafnia", "design": {"dopant": "Ra", "codopant": null, "share": 50, "cations": 4}, "added_cations_1e14_per_cm2": {"Ra": 3.63}, "method": "Learned potentials made this structure. NEP89 quenched the two films, and PET-MAD relaxed them, and then, with every mass set to 25 u, melted the middle of the stack at 5000 K, held it at 3200 K for 4.5 ps, cooled it to 1400 K in 9 ps and then to 100 K, and relaxed it. r²SCAN at 500 eV (PAW, Γ point, dipole correction) then relaxed it for up to 12 steps, towards 0.12 eV/Å. Atoms tagged 0 stayed where the potentials put them, and those tagged 2 moved as one body. The undoped stacks' and crystalline oxides' values were calculated beforehand in the DFT code, with the same PAW files. A threshold shift is the vacuum step of a blank, which is the same stack with a layer of HfO₂, less this stack's. The blank's layer has as many cations as this one. What HSE06 adds to the blank is taken from a blank with eight. No cell was tested for whether bonds still join the silica to the hafnia.", "check_against_measurements": "At this dose the method failed its check. With La, Al and Y, mean shifts from the blank were 0.165 V off, where predicting no shift gives 0.166, though the three came out in the measured order. From the stack with no layer, which wasn't the check's zero, they were 0.05 V off. The measured values were interpolated or scaled from other doses, and the other elements and quantities are unchecked at this one. No measured shift was compared for Ra.", "limits": "There is no silicon channel, gate metal or fixed charge, and the layer was put at the interface by hand. The potentials have no explicit long-range electrostatics. PET-MAD's energies favour large dipoles more than r²SCAN's do, so it probably exaggerates differences between layers. The slab's free faces can set its gap. The melt's height is fixed by an assumed volume for each oxide, which the added thickness mostly repeats.", "note": "This is one small glass. Its step scatters from glass to glass by 0.6 to 1.2 V, depending on the layer, so only the mean of many is a prediction. A state's shares are as the DFT code divides it among the atoms, and another division would give other shares.", "zero_of_the_shifts": "The blank only adds HfO₂ to HfO₂, which should shift nothing, yet its vacuum step lies 0.21 ± 0.05 V from that of the stack with no layer, for an unknown cause. So the zero of these shifts is unsure by about that much, and those from the blank were mostly more negative than the measured ones.", "threshold_shift_of_all_cells_V": {"mean": -0.875, "standard_error": 0.082, "cells": 128, "mean_from_the_stack_with_no_layer": -0.662}, "r2SCAN": {"vacuum_step_hafnia_less_silica_eV": -0.794, "slab_gap_eV": 4.296, "highest_filled_state_shares": {"O": 0.95, "Si": 0.0, "Hf": 0.04, "Ra": 0.01}, "lowest_empty_state_shares": {"O": 0.56, "Si": 0.02, "Hf": 0.37, "Ra": 0.05}, "threshold_shift_V": -0.669, "largest_force_left_eV_per_angstrom": 0.068, "dopants": {"Ra": {"effective_coordination_number": 6.16, "oxygen_bond_angstrom": 2.8, "share_of_its_oxygens_on_Si": 0.33, "share_of_its_oxygens_on_Hf": 0.83}}, "Si_O_Si_bridges": 44, "oxygens_on_one_Si": 8, "O_O_bonds": 0}, "structure_from_the_learned_potentials": {"cell_angstrom": [10.5, 10.5, 28.0], "elements": "O Si O Si O O Si Si O Si O Si O O O O Si O O O O Si Si O O O Si O O O O O Si O O O O Si O O O O Si O O Si Si Si O O O Si O O Si O O O O O O Si Si O O O O O Si Si Si Si O O O O O Hf O Hf O Hf O O O O Hf O O O Hf O O O Hf Hf O O O O O Hf O O O Hf O O O O O Hf Hf Hf Hf Hf Hf O O Hf O O O O Hf Hf O Hf O O Hf O Hf O O O O Hf Hf Hf O O O O Ra Ra O Ra O O Ra O", "tags": "11000111100000111010100001100110101010001001010000001100100111111111110012121112111122121221121111122122122212211212212221221212222211112212121111111111", "positions_angstrom": [[6.819, 1.689, 15.848], [7.383, 3.828, 10.624], [5.775, 4.204, 5.456], [0.482, 7.724, 6.1], [7.397, 4.171, 7.466], [2.868, 3.738, 9.857], [5.451, 10.436, 10.757], [4.386, 7.84, 11.754], [5.348, 2.897, 13.954], [7.151, 4.893, 6.02], [1.87, 5.605, 8.335], [2.647, 4.184, 8.345], [4.549, 8.046, 6.358], [10.038, 4.964, 7.331], [7.088, 2.65, 9.562], [6.232, 3.694, 11.739], [6.353, 6.578, 9.735], [0.224, 9.252, 5.555], [7.525, 7.722, 9.702], [6.677, 8.81, 7.47], [5.32, 1.305, 11.637], [1.114, 0.074, 6.008], [10.056, 5.0, 5.7], [2.691, 8.866, 8.261], [0.391, 0.531, 7.376], [1.05, 4.439, 11.753], [2.206, 3.365, 11.252], [0.072, 7.45, 7.675], [1.223, 1.496, 5.227], [10.257, 5.833, 9.886], [8.951, 3.839, 11.116], [8.544, 4.627, 5.196], [2.847, 9.386, 9.758], [0.797, 4.043, 5.22], [10.442, 0.224, 12.218], [3.434, 2.932, 5.511], [6.742, 10.204, 9.766], [5.918, 7.465, 6.989], [4.088, 4.281, 7.61], [10.306, 6.548, 5.218], [3.838, 7.393, 13.176], [8.363, 1.619, 7.561], [0.286, 5.98, 8.356], [9.558, 6.038, 12.473], [2.669, 10.062, 6.061], [8.542, 6.245, 13.786], [9.507, 0.617, 8.184], [7.537, 9.067, 8.816], [5.611, 6.534, 8.281], [2.092, 7.518, 6.048], [8.942, 9.605, 8.288], [4.738, 3.371, 6.414], [1.468, 1.958, 11.205], [9.907, 1.118, 9.698], [7.131, 2.637, 7.951], [1.788, 3.089, 7.473], [3.493, 3.246, 12.257], [5.706, 2.26, 7.184], [6.842, 6.506, 6.052], [9.518, 6.178, 15.074], [4.094, 10.419, 9.836], [0.528, 0.707, 10.792], [7.527, 9.218, 14.246], [5.296, 6.743, 10.945], [7.201, 5.259, 9.96], [3.081, 8.167, 10.803], [7.614, 10.385, 13.14], [1.448, 10.042, 10.194], [5.092, 2.733, 12.374], [10.053, 5.027, 11.284], [1.808, 2.898, 5.836], [3.081, 8.616, 6.695], [10.414, 1.177, 15.363], [2.205, 8.723, 22.8], [5.309, 9.194, 11.797], [5.705, 8.721, 22.796], [7.468, 10.182, 17.414], [0.658, 8.467, 18.779], [7.853, 4.27, 16.399], [3.956, 2.323, 22.363], [2.358, 6.177, 15.51], [3.96, 8.194, 18.872], [0.214, 7.03, 17.481], [7.849, 7.729, 13.664], [3.958, 3.793, 20.972], [7.457, 3.792, 20.981], [7.22, 3.346, 14.72], [2.214, 6.28, 22.745], [4.072, 9.369, 17.207], [0.455, 3.796, 20.984], [7.454, 2.319, 22.367], [8.895, 9.65, 15.109], [5.718, 9.129, 19.281], [9.204, 6.279, 22.752], [2.287, 5.81, 17.449], [2.636, 0.353, 17.388], [9.343, 9.47, 19.062], [2.182, 4.468, 19.188], [3.524, 0.844, 15.638], [2.209, 3.471, 22.792], [7.459, 1.066, 20.781], [7.523, 8.646, 18.681], [3.963, 6.321, 20.786], [0.448, 1.07, 20.786], [3.505, 4.147, 16.955], [5.708, 4.91, 21.269], [0.453, 9.041, 20.987], [7.458, 6.319, 20.79], [7.303, 5.233, 13.859], [3.954, 9.041, 20.98], [9.203, 3.47, 22.8], [0.428, 3.289, 18.736], [3.895, 3.258, 18.669], [3.956, 7.572, 22.373], [5.434, 0.34, 16.274], [0.455, 7.574, 22.38], [9.205, 4.911, 21.276], [2.333, 9.743, 19.163], [5.706, 1.027, 22.732], [7.455, 7.571, 22.377], [3.954, 1.066, 20.781], [0.818, 9.76, 17.128], [7.457, 9.038, 20.982], [5.707, 6.277, 22.746], [9.3, 0.816, 13.705], [0.454, 2.323, 22.37], [5.498, 4.286, 19.155], [5.706, 10.155, 21.263], [0.457, 6.322, 20.795], [9.203, 8.722, 22.804], [2.204, 10.158, 21.269], [5.703, 3.469, 22.793], [9.515, 0.206, 16.882], [2.175, 7.225, 19.009], [9.314, 4.588, 19.016], [0.563, 4.39, 17.062], [2.203, 1.031, 22.737], [9.204, 10.158, 21.27], [9.21, 5.635, 17.11], [2.208, 4.912, 21.27], [6.151, 9.258, 15.101], [9.201, 1.028, 22.744], [9.746, 1.793, 18.038], [4.201, 6.662, 17.692], [2.03, 3.215, 14.945], [5.176, 6.579, 15.296], [8.707, 2.668, 13.682], [7.27, 2.591, 18.463], [2.042, 2.053, 18.206], [7.841, 7.06, 17.601], [1.275, 7.87, 14.089], [4.695, 1.475, 17.919]]}, "structure_after_r2SCAN": {"cell_angstrom": [10.5, 10.5, 28.0], "elements": "O Si O Si O O Si Si O Si O Si O O O O Si O O O O Si Si O O O Si O O O O O Si O O O O Si O O O O Si O O Si Si Si O O O Si O O Si O O O O O O Si Si O O O O O Si Si Si Si O O O O O Hf O Hf O Hf O O O O Hf O O O Hf O O O Hf Hf O O O O O Hf O O O Hf O O O O O Hf Hf Hf Hf Hf Hf O O Hf O O O O Hf Hf O Hf O O Hf O Hf O O O O Hf Hf Hf O O O O Ra Ra O Ra O O Ra O", "tags": "11000111100000111010100001100110101010001001010000001100100111111111110012121112111122121221121111122122122212211212212221221212222211112212121111111111", "positions_angstrom": [[6.977, 1.072, 15.713], [7.383, 3.794, 10.626], [5.775, 4.204, 5.456], [0.482, 7.724, 6.1], [7.397, 4.171, 7.466], [2.924, 3.679, 9.828], [5.455, 10.357, 10.792], [4.38, 7.747, 11.748], [5.408, 2.73, 13.976], [7.151, 4.893, 6.02], [1.87, 5.605, 8.335], [2.647, 4.184, 8.345], [4.549, 8.046, 6.358], [10.038, 4.964, 7.331], [7.065, 2.63, 9.552], [6.202, 3.669, 11.713], [6.383, 6.55, 9.725], [0.224, 9.252, 5.555], [7.548, 7.696, 9.662], [6.677, 8.81, 7.47], [5.417, 1.218, 11.676], [1.114, 0.074, 6.008], [10.056, 5.0, 5.7], [2.691, 8.866, 8.261], [0.391, 0.531, 7.376], [1.099, 4.272, 11.656], [2.282, 3.236, 11.214], [0.072, 7.45, 7.675], [1.223, 1.496, 5.227], [10.268, 5.766, 9.884], [8.957, 3.748, 11.082], [8.544, 4.627, 5.196], [2.858, 9.332, 9.77], [0.797, 4.043, 5.22], [10.508, 0.07, 12.148], [3.434, 2.932, 5.511], [6.737, 10.162, 9.783], [5.918, 7.465, 6.989], [4.088, 4.281, 7.61], [10.306, 6.548, 5.218], [3.861, 7.213, 13.14], [8.363, 1.619, 7.561], [0.286, 5.98, 8.356], [9.723, 5.79, 12.532], [2.669, 10.062, 6.061], [8.716, 5.754, 13.854], [9.507, 0.617, 8.184], [7.537, 9.067, 8.816], [5.611, 6.534, 8.281], [2.092, 7.518, 6.048], [8.942, 9.605, 8.288], [4.738, 3.371, 6.414], [1.587, 1.808, 11.14], [9.926, 1.108, 9.693], [7.131, 2.637, 7.951], [1.788, 3.089, 7.473], [3.547, 3.122, 12.248], [5.706, 2.26, 7.184], [6.842, 6.506, 6.052], [9.694, 5.676, 15.133], [4.092, 10.383, 9.881], [0.56, 0.622, 10.75], [7.72, 8.663, 14.256], [5.325, 6.691, 10.924], [7.231, 5.228, 9.954], [3.101, 8.091, 10.773], [7.772, 9.798, 13.12], [1.424, 9.955, 10.096], [5.151, 2.648, 12.39], [10.117, 4.882, 11.249], [1.808, 2.898, 5.836], [3.081, 8.616, 6.695], [10.589, 0.626, 15.312], [2.542, 7.871, 22.827], [5.282, 9.115, 11.815], [6.043, 7.869, 22.823], [7.852, 9.557, 17.412], [0.993, 7.747, 18.758], [8.193, 3.608, 16.407], [4.294, 1.472, 22.389], [2.643, 5.462, 15.5], [4.296, 7.473, 18.84], [0.6, 6.316, 17.454], [7.893, 7.153, 13.723], [4.296, 2.941, 20.998], [7.795, 2.94, 21.007], [7.363, 2.826, 14.777], [2.552, 5.428, 22.771], [4.376, 8.69, 17.219], [0.792, 2.944, 21.01], [7.792, 1.467, 22.393], [9.129, 9.055, 15.05], [6.046, 8.435, 19.275], [9.542, 5.427, 22.778], [2.631, 5.105, 17.431], [2.952, -0.331, 17.447], [9.696, 8.723, 19.112], [2.506, 3.759, 19.204], [3.763, 0.17, 15.656], [2.546, 2.62, 22.819], [7.797, 0.215, 20.807], [7.867, 8.011, 18.669], [4.301, 5.469, 20.812], [0.785, 0.218, 20.812], [3.834, 3.438, 16.979], [6.046, 4.058, 21.295], [0.79, 8.19, 21.013], [7.796, 5.468, 20.816], [7.545, 4.674, 13.885], [4.291, 8.189, 21.006], [9.541, 2.618, 22.827], [0.759, 2.6, 18.711], [4.212, 2.56, 18.682], [4.294, 6.72, 22.399], [5.656, -0.288, 16.266], [0.792, 6.723, 22.406], [9.543, 4.059, 21.302], [2.648, 9.01, 19.171], [6.044, 0.175, 22.759], [7.793, 6.72, 22.403], [4.292, 0.214, 20.807], [1.142, 9.075, 17.078], [7.795, 8.187, 21.008], [6.044, 5.425, 22.772], [9.383, 0.341, 13.702], [0.791, 1.471, 22.397], [5.821, 3.547, 19.202], [6.044, 9.303, 21.29], [0.795, 5.47, 20.821], [9.541, 7.87, 22.831], [2.541, 9.306, 21.296], [6.04, 2.617, 22.819], [9.856, -0.45, 16.828], [2.518, 6.516, 19.03], [9.647, 3.856, 19.04], [0.869, 3.685, 17.045], [2.541, 0.179, 22.763], [9.541, 9.307, 21.296], [9.531, 4.943, 17.13], [2.546, 4.06, 21.297], [6.367, 8.677, 15.131], [9.539, 0.176, 22.77], [10.12, 1.071, 18.037], [4.517, 5.995, 17.611], [2.408, 2.541, 14.96], [5.295, 6.06, 15.066], [8.724, 2.145, 13.598], [7.622, 1.859, 18.496], [2.37, 1.348, 18.28], [8.241, 6.398, 17.687], [1.377, 7.3, 14.358], [4.972, 0.762, 17.951]]}, "run_times": ["melt and quench of 2 cells with the learned potential PET-MAD, 64 runs (152 atoms): 1,861 to 4,522 s each on 4 vCPUs (AMD EPYC, Intel Xeon).", "r²SCAN relaxation, 128 runs (152 atoms): 225 to 1,373 s each on 16 vCPUs (AMD EPYC, Intel Xeon).", "HSE06 single point, 4 runs (152 atoms): 377 to 443 s each on 16 vCPUs (AMD EPYC)."]}